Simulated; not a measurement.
{"formula": "MoFe3", "space_group": "Pm-3n", "property": "relaxed structure and formation energy", "method": {"name": "r²SCAN", "program": "dft", "known_error": "On magnetic metals in our tests, it missed measured formation enthalpies by 0.08 eV per atom and volumes by 2% on average. Its competing phases and elements may have used any of our builds. Put on one zero, their energies agreed within 0.13 meV per atom in nine of ten, but about one magnetic run in fifty ended in another state."}, "notes": ["A learned potential took the relaxation's first steps, and DFT finished it. No distortion of lower symmetry was looked for, except any that an order of spins or orbitals brings, so the crystal may be unstable against one.", "The hull is built from a list of measured and predicted phases of these elements, in the same method. Most of those were relaxed by a learned potential and then loosely by DFT, which in a few left the potential's cell as it was.", "In our tests the cohesive energies of 22 transition metals missed by 0.4 eV per atom on average, and a compound carries its elements' errors in proportion.", "The states at the Fermi level are averaged over about 0.1 eV.", "The formation energy is relative to bcc Mo and ferromagnetic bcc Fe.", "r²SCAN puts the magnetic metals Cr, Fe and Co too low in energy beside many of their compounds, so one that has been made can seem unstable, most of all where that element is among its competing phases. In our tests, the formation energies of CoSb, Co₂P, Zr₂Co, HfCo₂, FeGe, FeSi and Cr₃Si lay about 0.1 to 0.2 eV per atom above measured ones, but those of Pt's alloys with Cr or Fe (CrPt₃, FePt, FePt₃ and Fe₃Pt) lay about as far below.", "r²SCAN can give a metal moments that are too large, or that the real one lacks, and can choose the wrong order."], "structure": {"cell": {"a": 4.661}, "sites": [["Mo", "2a", 0, 0, 0], ["Fe", "6c", 0.25, 0, 0.5]], "relaxed_in": "r²SCAN", "before_relaxation": {"source": "a calculated one from the Alexandria database", "space_group": "Pm-3n", "cell": {"a": 4.657}, "sites": [["Mo", "2a", 0, 0, 0], ["Fe", "6c", 0.25, 0, 0.5]]}}, "values": {"formation_energy_eV_per_atom": 0.157, "energy_above_hull_meV_per_atom": 157, "cohesive_energy_eV_per_atom": 4.75, "band_gap_eV": 0.0, "states_at_fermi_level_per_eV_per_atom": 0.24, "unenhanced_sommerfeld_coefficient_mJ_per_K2_per_mol_of_atoms": 0.57, "density_g_per_cm3": 8.64, "volume_Å3_per_atom": 12.66, "magnetic_order": "ferrimagnetic", "kind_of_order_is_decided_in_this_method": true, "net_moment_μB_per_formula_unit": 5.88, "dimensions_of_bonding": 3, "is_polar": false, "nearest_neighbours_Å": {"Fe–Fe": 2.33, "Mo–Fe": 2.61}, "neighbours": {"Mo": "12 Fe at 2.61 Å [icosahedron]", "Fe": "10 Fe (2 at 2.33 and 8 at 2.85 Å) and 4 Mo at 2.61 Å"}, "lowest_mixture_of_other_formulas": [{"formula": "Fe", "share_of_atoms": 0.75}, {"formula": "Mo", "share_of_atoms": 0.25}], "energy_above_that_mixture_meV_per_atom": 157}, "notes_on_the_results": {"notes": ["Another structure of this formula, one built by analogy with a form of MoNi₃, in space group Pmmn, lies 76 meV per atom above the crystal.", "Its electrons could fill whole bands, but these overlap the next by at least 1.63 eV."]}, "run_times": {"relaxation_and_ground_state": ["The learned potential PET-OMat, first guess at the structure, which DFT may not use (8 atoms): 15 s on 4 vCPUs (AMD EPYC).", "r²SCAN single point, 2 runs (8 atoms, spin-polarised): 13 s (5×5×5 k-mesh) and 23 s (500 k-points, light settings) on 4 vCPUs (Intel Xeon).", "r²SCAN relaxation, 4 runs (spin-polarised): from 11 s (8 atoms, 500 k-points, 6 steps) to 3.6 min (16 atoms, 200 k-points, 11 steps) on 16 vCPUs (Intel Xeon), summing to 6.8 min.", "r²SCAN single point, 18 runs (8 atoms): from 6 s (500 k-points, light settings) to 2.8 min (500 k-points, spin-polarised, light settings) on 4 vCPUs (Intel Xeon), summing to 12 min.", "r²SCAN single point, 5 runs (spin-polarised, light settings): from 13 s (16 atoms, 250 k-points) to 40 s (8 atoms, 500 k-points) on 16 vCPUs, summing to 1.9 min.", "r²SCAN single point with band energies (8 atoms, 864 k-points, bands at 85 k-points, spin-polarised): 26 s on 4 vCPUs (Intel Xeon).", "Together these used 3.2 vCPU-hours."]}}